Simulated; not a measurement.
{"property": "binding energies and charge levels of a defect pair", "host": "wurtzite GaN", "formula": "GaN", "space_group": "P6_3mc", "defect": "Mn on a site of Ga next to Sc on a site of Ga", "symbol": "Mn_Ga–Sc_Ga", "method": "The defects' values and the gaps are calculated by DFT, and not measured. The main ones are the hybrid HSE06's, with r²SCAN's beside them where those were obtained. The program is the DFT code, a plane-wave PAW code, at 420 eV, with one mean-value k-point in each supercell. In every functional the cell is held at r²SCAN's lattice, and the host's sites and the distances between them are r²SCAN's. At each charge r²SCAN relaxed many starts in the small cell (sites, bonds made or broken, spins and random moves), and the best of those in the main cell. HSE06 then relaxed the best few at the charges that might be stable, with further starts where a carrier might settle on one atom. Charged cells have Kumagai and Oba's correction (Phys. Rev. B 89, 195205), by our own code, with the static permittivity. Band edges are the perfect crystal's in the same functional, a hybrid's from a coarse mesh plus r²SCAN's change to a fine one, and they aren't shifted to the measured gap. As a check of the size, r²SCAN's lowest structures were relaxed again in the large cell. There is no spin–orbit coupling, dispersion term or vibrational energy. Each run's spin is collinear and fixed. Open shells with no net spin were tried only on dangling bonds in a covalent crystal, or where some moments had turned over by themselves. Holes on separate anions were mostly tried only with parallel spins, so their net spin is undecided.", "known_error": "Against 60 measured levels of pairs, most of them in Si and none a deep one in an oxide, this method's HSE06 missed by 0.09 eV on average and by at most 0.42, so close levels or spins may be in the wrong order, and 14 of the 60 came out metastable or at or beyond a band's edge. Against 18 measured binding energies HSE06 missed by 0.21 eV on average and by at most 0.74, nearly always binding too strongly. Other functionals' values weren't checked against measurements. Levels in wide-gap oxides and nitrides are probably less sure, since they move with the share of exact exchange. The large cell moved about 95% of r²SCAN's levels and bindings by 0.09 eV or less, though it tends to move a layered host's further. Searching 61 defects again, with three times the random moves, found a lower state in HSE06 for 5 of them, by 0.2 to 0.5 eV, and at 7 of 183 stable charges.", "definitions": "The two parts are nearest neighbours of their kinds of site, and an interstitial lies beside its partner or on an atom beside it. A binding energy is the separate parts' energy less the pair's, so it's positive where they attract. At a fixed charge the parts share it in the cheapest way that their counted states allow, which may leave a hole (h⁺) or an electron (e⁻) to the crystal. At a given Fermi level each has its own stable charge, and electrons come and go at that level. A neutral defect is the lowest of its neutral state and its charged ones with their carriers given to the crystal, at the band's edge or self-trapped. Each charge has the lowest sites, shape and spin that were found for it, so a level may join states on unlike sites. Levels are thermodynamic. Stable charges, structures and unlabelled values are HSE06's. A level at or just beyond an edge is of a localised state, and may lie inside the real gap, above all where HSE06's is too narrow. Another functional's values are for the same charges, from its own valence band, and may lie outside its own gap. They're left out where no such state was obtained in it, or its lowest isn't counted. A state isn't counted if a carrier has over 30% of its weight spread on the far half of the atoms, so shallow, hydrogen-like levels are missing, and such a donor or acceptor shows as charged across the gap. Nor is one in which the host breaks down at an extreme charge, by joining its anions with more holes than the parts bring or by further atoms leaving their sites, though most that have a milder charge's shape do count, as do most pairs with v_O at +2. Such states weren't searched in full. A state's energy is its cell's less the perfect cell's, with its electrons exchanged at the valence band's top and no reservoir for its atoms. Its nearest atoms are in Å from its middle. An atom's moment is the spin in its share of the cell, which can be a neighbour's dangling bond's. A small v is a vacancy.", "notes_with_values_in_HSE06_unless_they_name_another_method": [], "band_gap_eV": {"HSE06": 3.2, "r2SCAN": 2.35}, "binding_energies": {"at_fixed_charge": [{"reaction": "Mn_Ga(+2) + Sc_Ga(0) → Mn_Ga–Sc_Ga(+2)", "binding_eV": {"HSE06": 0.14, "r2SCAN": 0.14, "r2SCAN_in_the_large_cell": 0.14}}, {"reaction": "Mn_Ga(+1) + Sc_Ga(0) → Mn_Ga–Sc_Ga(+1)", "binding_eV": {"HSE06": 0.14, "r2SCAN": 0.13, "r2SCAN_in_the_large_cell": 0.14}}, {"reaction": "Mn_Ga(0) + Sc_Ga(0) → Mn_Ga–Sc_Ga(0)", "binding_eV": {"HSE06": 0.13, "r2SCAN": 0.13, "r2SCAN_in_the_large_cell": 0.14}}, {"reaction": "Mn_Ga(-1) + Sc_Ga(0) → Mn_Ga–Sc_Ga(-1)", "binding_eV": {"HSE06": 0.06, "r2SCAN": 0.08, "r2SCAN_in_the_large_cell": 0.08}}], "by_fermi_level_in_HSE06": [{"fermi_level": "the valence band's top", "reaction": "Mn_Ga(+2) + Sc_Ga(0) → Mn_Ga–Sc_Ga(+2)", "binding_eV": {"HSE06": 0.14}}, {"fermi_level": "mid-gap", "reaction": "Mn_Ga(0) + Sc_Ga(0) → Mn_Ga–Sc_Ga(0)", "binding_eV": {"HSE06": 0.13}}, {"fermi_level": "the conduction band's bottom", "reaction": "Mn_Ga(-1) + Sc_Ga(0) → Mn_Ga–Sc_Ga(-1)", "binding_eV": {"HSE06": 0.06}}], "between_neutral_defects_in_HSE06": {"binding_eV": {"HSE06": 0.13}, "with_their_carriers_in_the_crystal": []}}, "stable_charges_in_HSE06": [2, 1, 0, -1], "charge_transition_levels": [{"transition": "(+2/+1)", "above_valence_band_eV": {"HSE06": 0.44, "r2SCAN": 0.39, "r2SCAN_in_the_large_cell": 0.4}, "below_conduction_band_in_HSE06_eV": 2.76}, {"transition": "(+1/0)", "above_valence_band_eV": {"HSE06": 0.87, "r2SCAN": 0.8, "r2SCAN_in_the_large_cell": 0.8}, "below_conduction_band_in_HSE06_eV": 2.33}, {"transition": "(0/-1)", "above_valence_band_eV": {"HSE06": 1.67, "r2SCAN": 1.48, "r2SCAN_in_the_large_cell": 1.48}, "below_conduction_band_in_HSE06_eV": 1.53}], "parts_alone": {"Mn_Ga": {"stable_charges_in_HSE06": [2, 1, 0, -1], "charge_transition_levels": [{"transition": "(+2/+1)", "above_valence_band_eV": {"HSE06": 0.44, "r2SCAN": 0.38, "r2SCAN_in_the_large_cell": 0.4}, "below_conduction_band_in_HSE06_eV": 2.76}, {"transition": "(+1/0)", "above_valence_band_eV": {"HSE06": 0.86, "r2SCAN": 0.81, "r2SCAN_in_the_large_cell": 0.8}, "below_conduction_band_in_HSE06_eV": 2.34}, {"transition": "(0/-1)", "above_valence_band_eV": {"HSE06": 1.6, "r2SCAN": 1.42, "r2SCAN_in_the_large_cell": 1.41}, "below_conduction_band_in_HSE06_eV": 1.6}]}, "Sc_Ga": {"stable_charges_in_HSE06": [0], "charge_transition_levels": []}}, "states": [{"method": "HSE06", "charge": 2, "stable_for_fermi_levels_eV": [0.0, 0.44], "net_spin_μB": 2, "structure": "One Mn lies on a 4-fold site of Ga, with 4 N at 1.78 to 1.81 Å. One Sc lies on a 4-fold site of Ga, with 4 N at 2.04 to 2.14 Å. Those two atoms are 3.18 Å apart. Its largest moments, in μB, are 2.14 on Mn.", "energy_eV": {"HSE06": 1531.171}, "of_which_Kumagai_Oba_correction_eV": 0.748, "nearest_atoms": ["Mn 0.00 -0.93 -1.29", "Sc 0.00 0.93 1.29", "N 0.00 -1.05 0.49", "N 1.49 -1.77 -1.86", "N -1.49 -1.77 -1.86", "N 0.00 0.81 -1.80", "N 1.68 1.91 0.68", "N -1.68 1.91 0.68", "N 0.00 0.94 3.34"], "next_state_found": {"method": "HSE06", "higher_by_eV": {"HSE06": 0.03}, "net_spin_μB": 2, "structure": "One Sc lies on a 4-fold site of Ga, with 4 N at 2.03 to 2.14 Å. One Mn lies on a 4-fold site of Ga, with 4 N at 1.77 to 1.82 Å. Those two atoms are 3.23 Å apart. Its largest moments, in μB, are 2.14 on Mn."}}, {"method": "HSE06", "charge": 1, "stable_for_fermi_levels_eV": [0.44, 0.87], "net_spin_μB": 3, "structure": "One Mn lies on a 4-fold site of Ga, with 4 N at 1.85 to 1.97 Å. One Sc lies on a 4-fold site of Ga, with 4 N at 2.04 to 2.12 Å. Those two atoms are 3.16 Å apart. Its largest moments, in μB, are 3.02 on Mn.", "energy_eV": {"HSE06": 1531.611}, "of_which_Kumagai_Oba_correction_eV": 0.217, "nearest_atoms": ["Mn 0.00 -0.93 -1.28", "Sc 0.00 0.93 1.28", "N 0.01 -1.07 0.56", "N -1.53 -1.80 -1.86", "N 1.53 -1.82 -1.84", "N -0.02 0.96 -1.85", "N 1.67 1.92 0.68", "N -1.68 1.92 0.68", "N 0.00 0.94 3.35"], "next_state_found": {"method": "HSE06", "higher_by_eV": {"HSE06": 0.05}, "net_spin_μB": 3, "structure": "One Mn lies on a 4-fold site of Ga, with 4 N at 1.87 to 1.92 Å. One Sc lies on a 4-fold site of Ga, with 4 N at 2.04 to 2.13 Å. Those two atoms are 3.21 Å apart. Its largest moments, in μB, are 3.04 on Mn."}}, {"method": "HSE06", "charge": 0, "stable_for_fermi_levels_eV": [0.87, 1.67], "net_spin_μB": 4, "structure": "One Mn lies on a 4-fold site of Ga, with 4 N at 1.91 to 2.04 Å. One Sc lies on a 4-fold site of Ga, with 4 N at 2.05 to 2.09 Å. Those two atoms are 3.17 Å apart. Its largest moments, in μB, are 3.75 on Mn.", "energy_eV": {"HSE06": 1532.482}, "of_which_Kumagai_Oba_correction_eV": 0, "nearest_atoms": ["Mn 0.00 -0.94 -1.28", "Sc 0.00 0.94 1.28", "N 0.00 -1.05 0.63", "N -1.67 -1.79 -1.85", "N 1.67 -1.79 -1.85", "N 0.00 1.02 -1.86", "N -1.68 1.94 0.69", "N 1.68 1.94 0.68", "N 0.00 0.97 3.35"], "next_state_found": {"method": "HSE06", "higher_by_eV": {"HSE06": 0.05}, "net_spin_μB": 4, "structure": "One Mn lies on a 4-fold site of Ga, with 4 N at 1.91 to 2.03 Å. One Sc lies on a 4-fold site of Ga, with 4 N at 2.05 to 2.09 Å. Those two atoms are 3.22 Å apart. Its largest moments, in μB, are 3.76 on Mn."}}, {"method": "HSE06", "charge": -1, "stable_for_fermi_levels_eV": [1.67, 3.2], "net_spin_μB": 5, "structure": "One Mn lies on a 4-fold site of Ga, with 4 N at 2.06 to 2.07 Å. One Sc lies on a 4-fold site of Ga, with 4 N at 2.02 to 2.07 Å. Those two atoms are 3.20 Å apart. Its largest moments, in μB, are 4.52 on Mn.", "energy_eV": {"HSE06": 1534.148}, "of_which_Kumagai_Oba_correction_eV": 0.109, "nearest_atoms": ["Mn -0.79 0.46 1.31", "Sc 0.79 -0.46 -1.31", "N 0.91 -0.53 0.70", "N 2.50 0.52 -1.96", "N 0.80 -2.42 -1.96", "N -0.91 0.52 -1.96", "N -0.79 0.46 3.39", "N -2.49 -0.52 0.63", "N -0.79 2.42 0.63"]}], "search": {"charges_tried": [-2, -1, 0, 1, 2, 3, 4], "r2SCAN_relaxations_in_the_small_cell": 364, "r2SCAN_relaxations_in_the_main_cell": 23, "HSE06_relaxations": 15}, "host_crystal": {"lattice": "relaxed in r²SCAN", "primitive_cell_Å": ["3.1830 0.0000 0.0000", "-1.5915 2.7566 0.0000", "0.0000 0.0000 5.1833"], "atoms_Å": ["Ga 0.0000 1.8377 0.0001", "Ga 1.5915 0.9189 2.5917", "N 0.0000 1.8377 1.9530", "N 1.5915 0.9189 4.5447"], "static_permittivity_in_r2SCAN_xx_yy_zz": [9.6, 9.6, 10.6], "supercells": {"small": {"atoms": 72, "nearest_image_Å": 9.9}, "main": {"atoms": 156, "nearest_image_Å": 12.6, "matrix": [[3, -1, 1], [-2, -3, 2], [1, -2, -2]], "k_point": [0.23, 0.27, 0.25]}, "large": {"atoms": 312, "nearest_image_Å": 16.4}}}, "run_times": ["search of many r²SCAN relaxations, four at a time, in the small cell, 9 runs (72 atoms): 738 to 2,180 s each on 16 vCPUs (AMD EPYC).", "r²SCAN relaxation, in the main cell, 28 runs: 49 to 776 s each on 8 vCPUs (AMD EPYC).", "HSE06 band edges, in the primitive cell (4 atoms): 11 s on 32 vCPUs (AMD EPYC).", "r²SCAN band edges, in the primitive cell, 2 runs (4 atoms): 6 to 9 s each on 32 vCPUs (AMD EPYC).", "HSE06 relaxation, in the main cell, 16 runs: 6 to 36 s each on one H100.", "r²SCAN relaxation, in the large cell: 58 s on 32 vCPUs (AMD EPYC).", "r²SCAN relaxation, in the large cell, 4 runs: 9 to 11 s each on one H100."]}